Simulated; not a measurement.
{"formula": "La3Ni6Rh2Pt", "space_group": "R-3m", "property": "relaxed structure and formation energy", "method": {"name": "r²SCAN", "program": "dft", "known_error": "On magnetic metals in our tests, it missed measured formation enthalpies by 0.08 eV per atom and volumes by 2% on average. Its competing phases and elements may have used any of our builds. Put on one zero, their energies agreed within 0.13 meV per atom in nine of ten, but about one magnetic run in fifty ended in another state."}, "notes": ["A learned potential took the relaxation's first steps, and DFT finished it. No distortion of lower symmetry was looked for, except any that an order of spins or orbitals brings, so the crystal may be unstable against one.", "The values with spin–orbit coupling rest on a further run, with no atom moved and the spins started along c. All the others leave it out.", "The hull is built from a list of measured and predicted phases of these elements, in the same method. Most of those were relaxed by a learned potential and then loosely by DFT, which in a few left the potential's cell as it was.", "In our tests the cohesive energies of 22 transition metals missed by 0.4 eV per atom on average, and a compound carries its elements' errors in proportion.", "The states at the Fermi level are averaged over about 0.1 eV.", "A label such as La1 counts that element's sites, in the structure's order.", "The formation energy is relative to double hcp La, ferromagnetic fcc Ni, fcc Rh and fcc Pt.", "Our list of phases has no other structure of this formula, so none was compared.", "The magnetic orders were compared without spin–orbit coupling, which is strong on Rh, and can change which is lowest."], "caution": "Some of these results are doubtful; see the notes after them.", "values": {"formation_energy_eV_per_atom": -0.424, "energy_above_hull_meV_per_atom": 91, "cohesive_energy_eV_per_atom": 5.11, "band_gap_eV": 0.0, "states_at_fermi_level_per_eV_per_atom": 0.69, "unenhanced_sommerfeld_coefficient_mJ_per_K2_per_mol_of_atoms": 1.62, "density_g_per_cm3": 9.93, "volume_Å3_per_atom": 16.3, "magnetic_order": "ferromagnetic", "kind_of_order_is_decided_in_this_method": false, "net_moment_μB_per_formula_unit": 2.39, "formation_energy_with_spin_orbit_eV_per_atom": -0.421, "band_gap_with_spin_orbit_eV": 0.0, "states_at_fermi_level_with_spin_orbit_per_eV_per_atom": 0.7, "dimensions_of_bonding": 3, "is_polar": false, "nearest_neighbours_Å": {"Ni–Rh": 2.52, "Ni–Pt": 2.67, "La–Ni": 2.92, "La–Rh": 2.95}, "neighbours": {"La1": "6 Rh at 2.95 Å, 12 Ni at 3.31 Å and 2 La at 3.53 Å", "La2": "9 Ni (6 at 2.92 and 3 at 3.38 Å), 3 Pt at 3.05 Å and 4 La (3 at 3.36 and 1 at 3.53 Å)", "Ni": "2 Rh at 2.52 and 2.62 Å, 4 Ni at 2.55 Å, 1 Pt at 2.67 Å and 5 La (2 at 2.92, 2 at 3.31 and 1 at 3.38 Å) [icosahedron]", "Rh": "6 Ni (3 at 2.52 and 3 at 2.62 Å), 3 La at 2.95 Å and 3 Rh at 2.95 Å", "Pt": "6 Ni at 2.67 Å and 6 La at 3.05 Å [icosahedron]"}, "lowest_mixture_of_other_formulas": [{"formula": "LaNi5", "space_group": "P6/mmm", "share_of_atoms": 0.5, "formation_energy_eV_per_atom": -0.235, "structure_is_from": "the Materials Project"}, {"formula": "LaRh2", "space_group": "Fd-3m", "share_of_atoms": 0.25, "formation_energy_eV_per_atom": -0.731, "structure_is_from": "the Materials Project"}, {"formula": "LaPt", "space_group": "Cmcm", "share_of_atoms": 0.125, "formation_energy_eV_per_atom": -1.273, "structure_is_from": "the Materials Project"}, {"formula": "LaNi4Pt", "space_group": "Cmmm", "share_of_atoms": 0.125, "formation_energy_eV_per_atom": -0.446, "structure_is_from": "the Materials Project"}], "energy_above_that_mixture_meV_per_atom": 91}, "structure": {"cell": {"a": 5.102, "c": 26.032}, "sites": [["La", "3a", 0, 0, 0], ["La", "6c", 0, 0, 0.1356], ["Ni", "18h", 0.1665, 0.8335, 0.2524], ["Rh", "6c", 0, 0, 0.3311], ["Pt", "3b", 0, 0, 0.5]], "relaxed_in": "r²SCAN", "before_relaxation": {"source": "a calculated one from the Open Quantum Materials Database", "space_group": "R-3m", "cell": {"a": 5.14, "c": 26.019}, "sites": [["La", "3a", 0, 0, 0], ["La", "6c", 0, 0, 0.1365], ["Ni", "18h", 0.1659, 0.8341, 0.2517], ["Rh", "6c", 0, 0, 0.3315], ["Pt", "3b", 0, 0, 0.5]]}}, "notes_on_the_results": {"notes": ["The magnetic order is undecided, since the lowest states are too close to rank with confidence. DFT often gives a metal weak moments that the real one lacks, so this one's may not be real."]}, "run_times": {"relaxation_and_ground_state": ["The learned potential PET-OMat, first guess at the structure, which DFT may not use (12 atoms): 9 s on 4 vCPUs (Intel Xeon).", "r²SCAN single point, 7 runs (12 atoms): from 18 s (49 k-points, spin-polarised) to 2.2 min (256 k-points, spin-polarised, light settings) on 4 vCPUs (Intel Xeon), summing to 6.5 min.", "r²SCAN single point, 23 runs (spin-polarised): from 18 s (12 atoms, 500 k-points) to 2.3 min (24 atoms, 128 k-points, light settings) on 16 vCPUs (Intel Xeon), summing to 21 min.", "r²SCAN relaxation (12 atoms, 242 k-points, spin-polarised, 5 steps): 30 s on 16 vCPUs (Intel Xeon).", "r²SCAN single point (12 atoms, 256 k-points, spin-polarised, light settings): 12 min on 4 vCPUs (Intel Xeon).", "r²SCAN single point, 9 runs (spin-polarised, light settings): from 35 s (24 atoms, 128 k-points) to 9.6 min (12 atoms, 256 k-points) on 16 vCPUs (Intel Xeon), summing to 44 min.", "r²SCAN single point with band energies (12 atoms, 512 k-points, bands at 150 k-points, spin-polarised): 19 s on 16 vCPUs (AMD EPYC).", "r²SCAN single point with density of states (12 atoms, 108 k-points, 864-point k-mesh for the density of states, spin-polarised): 9 s on 16 vCPUs (AMD EPYC).", "r²SCAN+SOC single point with density of states (12 atoms, 108 k-points, 864-point k-mesh for the density of states): 88 s on 16 vCPUs (Intel Xeon).", "Together these used 19 vCPU-hours."]}}